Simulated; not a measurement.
{"formula": "Ba2Hf3S8", "space_group": "C2/m", "property": "spin–orbit splittings at the band edges", "method": {"name": "r²SCAN with spin–orbit coupling", "program": "dft", "known_error": "In our tests on 11 semiconductors with no atom heavier than tellurium, r²SCAN's split-off energies were typically 5% under the measured ones (in Carrier and Wei, arXiv:cond-mat/0403409), while its gaps are usually too narrow, and its spin splittings have had only one test against measurement (Sakano et al., arXiv:1205.3005)."}, "notes": ["The bands, and so the gap, were made self-consistent with spin–orbit coupling, with no atom moved.", "The crystal has an inversion, which with time reversal keeps every level twofold, so no band's spins are split.", "Coordinates of k are in the reciprocal axes of the conventional cell.", "The remaining notes are on the crystal's structure and ground state.", "The gap in r²SCAN+rVV10 is typically 20 to 30% too narrow, by our tests."], "values": {"r²SCAN_gap_without_the_coupling_eV": 2.04, "r²SCAN_gap_with_the_coupling_eV": 2.03, "valence_top_at": "zone-boundary point k = (0.5, 0.5, −0.5)", "conduction_bottom_at": "near k = (0, 0.15, 0.5)", "valence_spin_splitting_meV": 0, "valence_spin_splitting_coefficient_α_eV_Å": 0, "conduction_spin_splitting_meV": 0, "conduction_spin_splitting_coefficient_α_eV_Å": 0}, "structure": {"cell": {"a": 14.876, "b": 7.57, "c": 6.53, "beta": 108.08}, "sites": [["Ba", "4i", 0.2631, 0, 0.8274], ["Hf", "2a", 0, 0, 0], ["Hf", "4h", 0, 0.2617, 0.5], ["S", "4i", 0.0983, 0, 0.3969], ["S", "4i", 0.3909, 0, 0.5355], ["S", "8j", 0.0987, 0.2317, 0.8921]], "relaxed_in": "r²SCAN+rVV10", "starting_structure": "a calculated one from the Alexandria database"}, "ground_state": {"method": "r²SCAN+rVV10", "program": "dft", "energy_above_hull_meV_per_atom": 54, "magnetic_order": "none"}, "notes_on_the_results": {"notes": ["Without the coupling, neither edge is a threefold level that lies clear of the other bands, so no split-off energy is given."]}, "run_times": {"this_property": ["r²SCAN single point, 2 runs (13 atoms): 10 s (30 k-points) and 20 s (120 k-points) on 4 vCPUs (AMD EPYC).", "r²SCAN single point with band energies, 2 runs (13 atoms, 30 k-points): 8 s (bands at 53 k-points) and 9 s (bands at 62 k-points) on 16 vCPUs (AMD EPYC).", "r²SCAN single point with band energies (13 atoms, 30 k-points, bands at 15 k-points): 17 s on 4 vCPUs (AMD EPYC).", "r²SCAN+SOC single point with band energies (13 atoms, 30 k-points, with a search for the band edges over many further k-points): 21 s on 16 vCPUs (AMD EPYC).", "Together these used 13 vCPU-minutes."]}}